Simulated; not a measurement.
{"formula": "In5Sn", "space_group": "C2/m", "property": "Mössbauer parameters", "of": {"nucleus": "119Sn"}, "method": {"name": "r²SCAN", "program": "dft", "known_error": "In our tests its isomer shifts missed 27 measured ones by 0.12 mm/s on average, and its splittings were typically a quarter off, and too large for tin(II)."}, "notes": ["The parameters are for atoms at rest. Velocities are for the γ ray of 23.87 keV. The splitting has the sign of eQVzz, for the excited level's tabulated quadrupole moment Q of −132 mb (Stone, IAEA, INDC(NDS)-0833, 2021).", "The isomer shift is against CaSnO₃ or SnO₂, from the density at the nucleus by a straight line that is fitted to the measured shifts of 27 sites. How well it ranks similar crystals hasn't been tested.", "Spin–orbit coupling is left out, which can move the gradients at and beside In and Sn. In our tests it moved some heavy elements' by next to nothing, and Bi's in Bi₂Se₃ by over half.", "The remaining notes are on the crystal's structure and ground state.", "r²SCAN puts grey tin, the reference for Sn, about 0.1 eV per atom too far below white tin, the metal (against the real difference in Mehl et al., arXiv:2010.07168). So a metal's formation energy can be about 0.1 eV too high for each Sn atom, as our fit to measured intermetallics also finds, with a wide scatter. That changes its energy above the hull only where elemental Sn is a competing phase."], "caution": "The crystal's structure or ground state is in some doubt; see the notes after the results.", "values": {"sites": {"Sn": {"isomer_shift_mm_per_s": 2.61, "quadrupole_splitting_mm_per_s": 0.67, "Vzz_1e21_V_per_m2": -7.89, "asymmetry": 0.43, "Vzz_axis": "at 24° to its shortest bond (to In)"}}}, "structure": {"cell": {"a": 9.496, "b": 5.611, "c": 6.13, "beta": 97.95}, "sites": [["In", "2a", 0, 0, 0], ["In", "4i", 0.333, 0, 1.0014], ["In", "4i", 0.3344, 0, 0.5021], ["Sn", "2c", 0, 0, 0.5]], "relaxed_in": "r²SCAN", "starting_structure": "a calculated one from the Alexandria database"}, "ground_state": {"method": "r²SCAN", "program": "dft", "energy_above_hull_meV_per_atom": 23, "magnetic_order": "none"}, "notes_on_the_results": {"notes": ["By Löwdin's projections, Sn's valence shell holds 1.49 s and 2.38 p electrons, of which the p orbital along the axis of Vzz holds 0.86 electrons, and the two across it 0.76 each on average. These counts move charge from anions to cations, so they compare only between sites with like neighbours, and to about 0.03 electron. In our tests an imbalance of under 0.2 electron followed the gradient poorly. In a few test crystals an s electron was worth about +3.6 mm/s of shift, and a p electron −0.4.", "The remaining notes are on the crystal's structure and ground state.", "The crystal's relaxation moved far from the starting structure."]}, "run_times": {"this_property": ["r²SCAN single point with electric field gradients, 2 runs (6 atoms): 11 s (1,296 k-points) and 22 s (2,475 k-points) on 16 vCPUs (Intel Xeon).", "r²SCAN single point (6 atoms, 567 k-points): 32 s on 4 vCPUs (Intel Xeon).", "Together these used 11 vCPU-minutes."]}}